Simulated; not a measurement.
{"formula": "Ba2ScTaO6", "space_group": "Fm-3m", "property": "band gap", "method": {"name": "HSE06, without phonons or spin–orbit coupling, but for the values that name the coupling", "program": "dft"}, "notes": ["The change that spin–orbit coupling makes to the gap is from HSE06 made self-consistent with it."], "structure": {"cell": {"a": 8.237}, "sites": [["Ba", "8c", 0.25, 0.25, 0.25], ["Sc", "4a", 0, 0, 0], ["Ta", "4b", 0.5, 0.5, 0.5], ["O", "24e", 0.2574, 0, 0]], "relaxed_in": "r²SCAN", "starting_structure": "a calculated one from the Materials Project"}, "values": {"band_gap_eV": 4.68, "gap_type": "direct", "valence_top_at": "Γ", "conduction_bottom_at": "Γ", "least_direct_gap_eV": 4.68, "band_gap_with_spin_orbit_eV": 4.61, "least_direct_gap_with_spin_orbit_eV": 4.61}, "measured": ["Measured: band gap 4.66 eV (powder, diffuse reflectance)."], "ground_state": {"method": "r²SCAN", "program": "dft", "energy_above_hull_meV_per_atom": 0, "band_gap_eV": 3.63, "band_gap_with_spin_orbit_eV": 3.56, "magnetic_order": "none"}, "notes_on_the_results": {"on_the_method": {"known_error": "In our tests on 35 oxides of early transition metals to which it gave over 4 eV, HSE06's gap was always wider than the measured one, mostly an edge of absorption, by 1.0 eV on average."}}, "run_times": {"this_property": ["HSE06 single point, 2 runs (10 atoms): 4 s (3×3×3 k-mesh) and 8 s (4×4×4 k-mesh) on 16 vCPUs (AMD EPYC).", "HSE06+SOC single point (10 atoms, 3×3×3 k-mesh): 23 s on 16 vCPUs (AMD EPYC).", "Together these used 9.3 vCPU-minutes."]}}